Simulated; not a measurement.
{"formula": "AsSBr", "space_group": "P2_1/c", "property": "effective masses", "method": {"name": "r²SCAN+rVV10 without spin–orbit coupling or phonons, as the bare bands' conductivity masses, averaged over each edge's carriers at 300 K", "program": "The DFT code and BoltzTraP2 26.3.1", "known_error": "In our tests against HSE06 with spin–orbit coupling, r²SCAN's mean masses were 8% off for the electrons of 12 semiconductors and 13% off for the holes of nine, which were mostly too light."}, "notes": ["A carrier's mass is the harmonic mean over directions.", "The distance to the next band is the least at one k-point, among the states within 0.1 eV of the edge.", "Coordinates of k are in the reciprocal axes of the conventional cell.", "The remaining notes are on the crystal's structure and ground state.", "The gap in r²SCAN+rVV10 is typically 20 to 30% too narrow, by our tests."], "caution": "The crystal's structure or ground state is in some doubt; see the notes after the results.", "structure": {"cell": {"a": 8.374, "b": 4.097, "c": 11.89, "beta": 130.19}, "sites": [["As", "4e", 0.2198, 0.3445, 0.3615], ["S", "4e", 0.0807, 0.539, 0.6808], ["Br", "4e", 0.3528, 0.4825, 0.079]], "relaxed_in": "r²SCAN+rVV10", "starting_structure": "a calculated one, made by putting other elements into a structure from the Materials Project or the Crystallography Open Database and relaxing it with the learned potential PET-OMat"}, "values": {"electron_mass_mₑ": 0.87, "electron_masses_by_direction_mₑ": {"along b": 0.7, "at 4° from a": 0.81, "at 4° from the normal to the ab plane": 1.3}, "electron_density_of_states_mass_mₑ": 0.83, "effective_density_of_conduction_states_at_300_K_per_cm3": 1.9e+19, "conduction_bottom_at": "zone-boundary point k = (0.5, 0, 0)", "distance_to_the_next_conduction_band_eV": 0.05, "hole_mass_mₑ": 2.4, "hole_masses_by_direction_mₑ": {"at 19° from [101]": 1.3, "at 6° from [10−1]": 3.6, "along b": 4.6}, "hole_density_of_states_mass_mₑ": 3.5, "effective_density_of_valence_states_at_300_K_per_cm3": 1.6e+20, "valence_top_at": "Γ", "distance_to_the_next_valence_band_eV": 0.15}, "ground_state": {"method": "r²SCAN+rVV10", "program": "dft", "energy_above_hull_meV_per_atom": 0, "magnetic_order": "none"}, "notes_on_the_results": {"notes": ["The remaining notes are on the crystal's structure and ground state.", "The crystal's relaxation moved far from the starting structure."]}, "run_times": {"this_property": ["r²SCAN+rVV10 single point with band energies, 6 runs (12 atoms, 36 k-points): from 5 s (bands at 95 k-points) to 21 s (bands at 320 k-points) on 16 vCPUs, summing to 79 s.", "BoltzTraP2, band interpolation and Boltzmann transport (12 atoms, 5 bands, 663 irreducible k-points): 25 s on 4 vCPUs (AMD EPYC).", "Together these used 23 vCPU-minutes."]}}